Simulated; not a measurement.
{"formula": "Pt2RhSn", "space_group": "P4/mmm", "property": "Mössbauer parameters", "of": {"nucleus": "119Sn"}, "method": {"name": "r²SCAN", "program": "our DFT code", "known_error": "In our tests its isomer shifts missed 27 measured ones by 0.12 mm/s on average, and its splittings were typically a quarter off, and too large for tin(II)."}, "notes": ["The parameters are for atoms at rest. Velocities are for the γ ray of 23.87 keV. The splitting has the sign of eQVzz, for the excited level's tabulated quadrupole moment Q of −132 mb (Stone, IAEA, INDC(NDS)-0833, 2021).", "The isomer shift is against CaSnO₃ or SnO₂, from the density at the nucleus by a straight line that is fitted to the measured shifts of 27 sites. How well it ranks similar crystals hasn't been tested.", "Spin–orbit coupling is left out, which can move the gradients at and beside Pt and Sn. In our tests it moved some heavy elements' by next to nothing, and Bi's in Bi₂Se₃ by over half."], "structure": {"cell": {"a": 3.953, "c": 4.057}, "sites": [["Pt", "2e", 0, 0.5, 0.5], ["Rh", "1a", 0, 0, 0], ["Sn", "1c", 0.5, 0.5, 0]], "relaxed_in": "r²SCAN", "starting_structure": "a calculated one from the Open Quantum Materials Database"}, "values": {"sites": {"Sn": {"isomer_shift_mm_per_s": 1.45, "quadrupole_splitting_mm_per_s": -0.3, "Vzz_1e21_V_per_m2": 3.59, "asymmetry": 0, "Vzz_axis": "along c"}}}, "ground_state": {"method": "r²SCAN", "program": "our DFT code", "energy_above_hull_meV_per_atom": 0, "magnetic_order": "none"}, "repeats": [{"of": "a Mössbauer calculation", "report": ["Mössbauer parameters of ¹¹⁹Sn, by VASP in r²SCAN, for the crystal at rest and without moments. Every atom is held where it was in our DFT code's calculation of the quadrupole splitting.", "Sn: quadrupole splitting −0.29 mm/s, from Vzz = +3.51 along c and η = 0.", "Vzz is in 10²¹ V/m², and the splitting is for Q = −132 mb.", "Spin–orbit coupling is left out, which can move the gradients at and beside Pt and Sn.", "By ABINIT in r²SCAN, with every atom held where it was in our DFT code's calculation, the isomer shift of ¹¹⁹Sn is +1.45 mm/s at Sn. ABINIT freezes the core electrons, so it has a straight-line calibration of its own, which misses 27 measured sites by 0.12 mm/s on average.", "ABINIT's shift is for our DFT code's structure, and comes from a line of its own, fitted to nearly the same measured crystals. The number of sites follows from the structure, which the repeat holds, so it isn't checked."]}], "notes_on_the_results": {"notes": ["By Löwdin's projections, Sn's valence shell holds 1.43 s and 2.59 p electrons, of which the p orbital along the axis of Vzz holds 0.86 electrons, and the two across it 0.86 each on average. These counts move charge from anions to cations, so they compare only between sites with like neighbours, and to about 0.03 electron. In our tests an imbalance of under 0.2 electron followed the gradient poorly. In a few test crystals an s electron was worth about +3.6 mm/s of shift, and a p electron −0.4."]}, "run_times": {"this_property": ["Our DFT code, r²SCAN single point with electric field gradients (4 atoms, 15,200 k-points): 13 s on 16 vCPUs (AMD EPYC).", "Our DFT code, r²SCAN single point with electric field gradients (4 atoms, 6,300 k-points): 24 s on 4 vCPUs (AMD EPYC).", "Our DFT code, r²SCAN single point (4 atoms, 3,168 k-points): 20 s on 4 vCPUs (AMD EPYC).", "Together these used 6.4 vCPU-minutes."]}}